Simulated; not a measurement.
{"material": "amorphous SiO₂/largely crystalline HfO₂ with an oxide layer of 75% Sc and 25% Zr", "family": "dipole layers between amorphous silica and largely crystalline hafnia", "design": {"dopant": "Sc", "codopant": "Zr", "share": 25}, "added_cations_1e14_per_cm2": {"Sc": 5.44, "Zr": 1.81}, "method": "Learned potentials made this structure. NEP89 quenched the two films, and PET-MAD relaxed them, and then, with every mass set to 25 u, melted the middle of the stack at 5000 K, held it at 3200 K for 4.5 ps, cooled it to 1400 K in 9 ps and then to 100 K, and relaxed it. r²SCAN at 500 eV (PAW, Γ point, dipole correction) then relaxed it for up to 12 steps, towards 0.12 eV/Å. Atoms tagged 0 stayed where the potentials put them, and those tagged 2 moved as one body. The undoped stacks' and crystalline oxides' values were calculated beforehand in the DFT code, with the same PAW files. A threshold shift is the vacuum step of a blank, which is the same stack with a layer of HfO₂, less this stack's.", "check_against_measurements": "This method missed its check: for six elements, differences between mean shifts were 0.32 V off, where 0.25 was allowed and predicting no change gives 0.44. That supports a large change's direction, and not its size. The other quantities are unchecked. Measured with Sc alone, in other stacks: −0.05 V for a whole film of its oxide, with fixed charge taken out (Adachi et al., ECS Transactions 11(4), 157, 2007). No measured shift was compared for Zr.", "limits": "There is no silicon channel, gate metal or fixed charge, and the layer was put at the interface by hand. The potentials have no explicit long-range electrostatics. PET-MAD's energies favour large dipoles more than r²SCAN's do, so it probably exaggerates differences between layers. The slab's free faces can set its gap. The melt's height is fixed by an assumed volume for each oxide, which the added thickness mostly repeats.", "note": "This is one small glass. Its step scatters from glass to glass by 0.6 to 1.2 V, depending on the layer, so only the mean of many is a prediction. A state's shares are as the DFT code divides it among the atoms, and another division would give other shares.", "zero_of_the_shifts": "The blank only adds HfO₂ to HfO₂, which should shift nothing, yet its vacuum step lies 0.26 ± 0.05 V from that of the stack with no layer, for an unknown cause. So the zero of these shifts is unsure by about that much, and those from the blank were mostly more negative than the measured ones. This layer's mean shift is negative from the blank and positive from the stack with no layer, so the calculation doesn't show which way it moves a threshold.", "threshold_shift_of_all_cells_V": {"mean": -0.124, "standard_error": 0.065, "cells": 127, "mean_from_the_stack_with_no_layer": 0.14}, "r2SCAN": {"vacuum_step_hafnia_less_silica_eV": -0.531, "slab_gap_eV": 3.906, "highest_filled_state_shares": {"O": 0.94, "Si": 0.0, "Hf": 0.05, "Zr": 0.0, "Sc": 0.01}, "lowest_empty_state_shares": {"O": 0.34, "Si": 0.02, "Hf": 0.17, "Zr": 0.05, "Sc": 0.42}, "threshold_shift_V": -1.33, "largest_force_left_eV_per_angstrom": 0.111, "dopants": {"Sc": {"effective_coordination_number": 4.65, "oxygen_bond_angstrom": 2.059, "share_of_its_oxygens_on_Si": 0.55, "share_of_its_oxygens_on_Hf": 0.59}, "Zr": {"effective_coordination_number": 5.03, "oxygen_bond_angstrom": 2.092, "share_of_its_oxygens_on_Si": 0.33, "share_of_its_oxygens_on_Hf": 0.67}}, "Si_O_Si_bridges": 38, "oxygens_on_one_Si": 20, "O_O_bonds": 0}, "structure_from_the_learned_potentials": {"cell_angstrom": [10.5, 10.5, 29.0], "elements": "O O O O Si O Si O O O O O Si O O Si Si Si O Si Si O O O Si O Si O O Si O O O Si O O O O O Si Si O O Si O O O O O Si Si O O O O O O Si Si O Si O O O Si Si O O Si O O Si O Hf Hf O O O O O O O O O O O O Hf O O Hf Hf O O O Hf Hf O O Hf O Hf Hf O Hf Hf Hf Hf O O Hf O Hf O O O O O O O O O O Hf O O O O Hf Hf Hf Hf O O O O Hf O Hf O O Hf O O Zr O O O O Sc Sc Sc Sc O O O O Sc O O Sc O O O Zr", "tags": "010011110010000101000110111100010010000011101100100010111111000110101101212112222211122112221222111211121121112222121111211121222112122222212111111111111111111111111", "positions_angstrom": [[7.958, 3.794, 7.745], [5.952, 8.354, 10.158], [5.118, 6.359, 5.445], [9.864, 5.05, 6.194], [2.911, 9.676, 9.678], [0.972, 2.882, 9.998], [4.445, 3.918, 10.444], [5.132, 1.374, 14.589], [9.252, 0.925, 7.896], [0.346, 1.408, 5.763], [5.955, 3.721, 9.797], [6.62, 9.999, 7.759], [1.799, 3.466, 8.707], [5.679, 4.941, 7.534], [5.818, 0.955, 5.586], [0.342, 7.141, 12.007], [1.825, 1.175, 6.441], [5.024, 8.692, 11.459], [1.164, 7.209, 6.652], [4.845, 2.131, 6.137], [5.746, 4.946, 5.901], [2.035, 3.499, 13.952], [7.151, 1.574, 12.396], [1.703, 10.051, 6.446], [0.901, 1.416, 10.73], [5.619, 10.23, 11.752], [8.212, 5.94, 11.764], [6.0, 2.245, 17.558], [5.318, 7.782, 7.775], [0.31, 5.913, 7.226], [3.46, 8.271, 6.1], [0.763, 1.76, 12.321], [8.858, 8.914, 8.925], [5.643, 9.071, 8.708], [3.406, 8.815, 11.012], [2.117, 8.838, 8.525], [7.311, 4.863, 5.436], [4.976, 3.59, 5.385], [1.847, 2.175, 7.729], [2.095, 8.552, 6.927], [9.396, 7.48, 9.494], [9.304, 6.897, 12.672], [7.649, 0.32, 10.141], [9.296, 1.217, 6.267], [7.087, 6.684, 14.671], [3.278, 3.923, 9.274], [4.357, 10.012, 9.026], [9.771, 6.56, 8.251], [8.369, 6.501, 10.256], [6.4, 3.652, 8.218], [5.002, 7.804, 6.175], [8.697, 2.614, 5.691], [0.117, 7.768, 10.513], [8.28, 0.032, 5.717], [10.158, 0.495, 10.26], [7.989, 9.483, 12.556], [4.338, 5.213, 11.456], [8.982, 0.028, 9.24], [7.271, 0.122, 11.708], [1.075, 8.231, 12.893], [6.719, 10.214, 6.122], [3.318, 1.574, 5.863], [5.481, 2.404, 7.647], [4.443, 9.85, 16.192], [5.765, 9.042, 16.628], [8.514, 4.124, 6.248], [2.178, 0.481, 10.278], [6.064, 8.851, 5.497], [0.885, 2.346, 13.865], [6.737, 6.387, 12.151], [1.253, 4.799, 7.958], [0.717, 9.068, 15.919], [6.279, 2.392, 21.792], [3.979, 9.323, 19.45], [7.744, 2.389, 23.184], [5.244, 4.768, 15.886], [8.841, 5.483, 17.479], [1.026, 5.892, 21.795], [1.027, 9.396, 21.791], [1.029, 2.395, 21.801], [9.002, 9.405, 21.594], [3.79, 7.646, 23.55], [9.436, 2.176, 17.454], [3.474, 5.612, 14.128], [0.355, 10.279, 16.969], [6.596, 4.137, 23.614], [3.753, 9.406, 21.595], [7.314, 9.36, 19.67], [2.241, 10.002, 18.894], [3.789, 4.144, 23.561], [5.166, 7.64, 22.085], [7.749, 5.889, 23.183], [3.598, 2.622, 16.102], [1.352, 7.644, 23.603], [9.005, 2.393, 21.602], [5.16, 0.642, 22.084], [3.283, 0.707, 15.267], [7.778, 1.588, 15.334], [6.021, 3.73, 13.557], [10.41, 0.645, 22.086], [4.979, 0.57, 20.003], [6.004, 2.763, 15.705], [0.337, 9.573, 18.942], [6.602, 7.64, 23.61], [1.466, 6.493, 18.258], [8.764, 0.199, 16.395], [7.749, 9.394, 23.18], [5.944, 2.36, 19.475], [3.011, 7.456, 18.976], [7.573, 1.008, 19.75], [2.499, 5.892, 23.18], [6.276, 9.391, 21.795], [2.497, 2.393, 23.189], [9.036, 4.144, 23.558], [6.439, 5.726, 18.532], [1.345, 0.642, 23.613], [5.884, 9.483, 18.214], [1.297, 1.26, 14.952], [3.12, 5.287, 17.763], [10.058, 4.221, 19.826], [9.036, 0.641, 23.559], [5.556, 7.454, 16.631], [4.959, 4.058, 19.987], [8.306, 5.583, 19.489], [6.593, 0.642, 23.609], [8.724, 9.758, 18.204], [3.787, 0.645, 23.557], [1.348, 4.146, 23.615], [10.414, 7.645, 22.082], [9.165, 2.341, 19.515], [6.816, 5.853, 16.569], [10.413, 4.141, 22.089], [5.27, 7.806, 20.052], [9.003, 5.895, 21.598], [9.041, 7.646, 23.551], [3.756, 5.89, 21.598], [2.498, 9.397, 23.179], [3.754, 2.397, 21.603], [5.161, 4.138, 22.089], [0.339, 7.618, 19.629], [6.277, 5.888, 21.798], [2.984, 4.464, 15.884], [0.972, 4.729, 16.479], [7.582, 3.628, 19.577], [9.643, 3.85, 16.354], [9.976, 3.061, 14.352], [3.952, 2.768, 11.499], [9.739, 9.138, 15.149], [2.11, 9.265, 15.15], [8.027, 3.105, 13.461], [4.974, 1.542, 12.662], [4.544, 5.93, 19.281], [2.629, 4.723, 12.492], [8.522, 4.413, 12.097], [0.873, 7.749, 16.879], [7.76, 4.142, 15.552], [1.117, 5.746, 11.915], [2.854, 8.816, 13.3], [7.187, 9.389, 15.825], [10.373, 0.708, 19.973], [8.177, 8.266, 14.073], [3.37, 0.235, 13.288], [8.037, 7.569, 19.684], [4.767, 7.921, 12.854], [5.513, 5.711, 13.551]]}, "structure_after_r2SCAN": {"cell_angstrom": [10.5, 10.5, 29.0], "elements": "O O O O Si O Si O O O O O Si O O Si Si Si O Si Si O O O Si O Si O O Si O O O Si O O O O O Si Si O O Si O O O O O Si Si O O O O O O Si Si O Si O O O Si Si O O Si O O Si O Hf Hf O O O O O O O O O O O O Hf O O Hf Hf O O O Hf Hf O O Hf O Hf Hf O Hf Hf Hf Hf O O Hf O Hf O O O O O O O O O O Hf O O O O Hf Hf Hf Hf O O O O Hf O Hf O O Hf O O Zr O O O O Sc Sc Sc Sc O O O O Sc O O Sc O O O Zr", "tags": "010011110010000101000110111100010010000011101100100010111111000110101101212112222211122112221222111211121121112222121111211121222112122222212111111111111111111111111", "positions_angstrom": [[7.958, 3.794, 7.745], [5.963, 8.356, 10.147], [5.118, 6.359, 5.445], [9.864, 5.05, 6.194], [2.91, 9.67, 9.68], [0.97, 2.881, 9.983], [4.427, 3.969, 10.404], [5.028, 1.465, 14.482], [9.252, 0.925, 7.896], [0.346, 1.408, 5.763], [5.94, 3.72, 9.791], [6.62, 9.999, 7.759], [1.799, 3.466, 8.707], [5.679, 4.941, 7.534], [5.818, 0.955, 5.586], [0.331, 7.105, 11.982], [1.825, 1.175, 6.441], [5.027, 8.697, 11.437], [1.164, 7.209, 6.652], [4.845, 2.131, 6.137], [5.746, 4.946, 5.901], [2.014, 3.516, 13.891], [7.083, 1.606, 12.304], [1.703, 10.051, 6.446], [0.892, 1.411, 10.705], [5.586, 10.249, 11.687], [8.196, 5.944, 11.718], [5.972, 2.17, 17.39], [5.318, 7.782, 7.775], [0.31, 5.913, 7.226], [3.46, 8.271, 6.1], [0.721, 1.777, 12.276], [8.858, 8.914, 8.925], [5.643, 9.071, 8.708], [3.406, 8.794, 10.998], [2.117, 8.838, 8.525], [7.311, 4.863, 5.436], [4.976, 3.59, 5.385], [1.847, 2.175, 7.729], [2.095, 8.552, 6.927], [9.404, 7.489, 9.489], [9.284, 6.9, 12.631], [7.626, 0.355, 10.078], [9.296, 1.217, 6.267], [7.106, 6.679, 14.567], [3.286, 3.928, 9.216], [4.357, 10.012, 9.026], [9.771, 6.56, 8.251], [8.357, 6.527, 10.223], [6.4, 3.652, 8.218], [5.002, 7.804, 6.175], [8.697, 2.614, 5.691], [0.12, 7.786, 10.509], [8.28, 0.032, 5.717], [10.153, 0.484, 10.246], [7.974, 9.509, 12.447], [4.299, 5.286, 11.368], [8.976, 0.025, 9.229], [7.23, 0.153, 11.639], [1.118, 8.126, 12.902], [6.719, 10.214, 6.122], [3.318, 1.574, 5.863], [5.481, 2.404, 7.647], [4.406, 9.856, 15.994], [5.713, 9.034, 16.435], [8.514, 4.124, 6.248], [2.176, 0.481, 10.264], [6.064, 8.851, 5.497], [0.844, 2.388, 13.801], [6.712, 6.376, 12.072], [1.253, 4.799, 7.958], [0.644, 9.126, 15.821], [6.235, 2.364, 21.599], [3.912, 9.3, 19.26], [7.7, 2.362, 22.992], [5.207, 4.777, 15.758], [8.795, 5.549, 17.337], [0.982, 5.865, 21.602], [0.982, 9.369, 21.599], [0.985, 2.368, 21.609], [8.958, 9.378, 21.402], [3.746, 7.618, 23.358], [9.366, 2.197, 17.27], [3.439, 5.651, 14.025], [0.282, 10.35, 16.85], [6.552, 4.11, 23.421], [3.709, 9.379, 21.403], [7.232, 9.358, 19.496], [2.163, 9.967, 18.73], [3.744, 4.116, 23.369], [5.122, 7.613, 21.893], [7.705, 5.861, 22.991], [3.491, 2.64, 16.061], [1.307, 7.617, 23.411], [8.96, 2.365, 21.41], [5.116, 0.615, 21.891], [3.214, 0.754, 15.186], [7.724, 1.604, 15.137], [6.014, 3.774, 13.447], [10.366, 0.618, 21.894], [4.954, 0.528, 19.812], [5.995, 2.788, 15.58], [0.257, 9.53, 18.786], [6.558, 7.612, 23.417], [1.386, 6.469, 18.112], [8.712, 0.237, 16.258], [7.705, 9.366, 22.988], [5.899, 2.34, 19.306], [2.93, 7.442, 18.812], [7.536, 0.998, 19.566], [2.454, 5.865, 22.988], [6.232, 9.364, 21.603], [2.453, 2.366, 22.996], [8.992, 4.116, 23.365], [6.38, 5.738, 18.391], [1.301, 0.614, 23.42], [5.83, 9.455, 18.016], [1.228, 1.273, 14.861], [3.08, 5.278, 17.65], [10.021, 4.21, 19.616], [8.992, 0.614, 23.366], [5.487, 7.447, 16.416], [4.914, 4.029, 19.801], [8.248, 5.589, 19.342], [6.549, 0.615, 23.417], [8.656, 9.741, 18.029], [3.743, 0.618, 23.365], [1.304, 4.118, 23.423], [10.37, 7.617, 21.889], [9.12, 2.324, 19.333], [6.784, 5.87, 16.45], [10.368, 4.114, 21.897], [5.202, 7.793, 19.861], [8.959, 5.867, 21.405], [8.997, 7.618, 23.358], [3.712, 5.862, 21.405], [2.454, 9.369, 22.986], [3.71, 2.37, 21.411], [5.117, 4.111, 21.896], [0.265, 7.561, 19.5], [6.233, 5.86, 21.606], [2.961, 4.486, 15.788], [0.932, 4.84, 16.384], [7.534, 3.614, 19.388], [9.616, 3.918, 16.251], [9.951, 3.126, 14.275], [3.876, 2.856, 11.475], [9.697, 9.193, 15.01], [2.062, 9.306, 15.106], [7.996, 3.118, 13.36], [4.901, 1.552, 12.57], [4.471, 5.909, 19.138], [2.606, 4.731, 12.413], [8.529, 4.418, 12.008], [0.753, 7.831, 16.821], [7.727, 4.153, 15.463], [1.045, 5.682, 11.83], [2.87, 8.792, 13.314], [7.133, 9.4, 15.647], [10.323, 0.689, 19.781], [8.129, 8.295, 13.981], [3.324, 0.232, 13.211], [7.969, 7.572, 19.531], [4.808, 7.957, 12.85], [5.488, 5.74, 13.483]]}, "run_times": ["melt and quench of 2 cells with the learned potential PET-MAD, 64 runs (165 atoms): 1,986 to 4,777 s each on 4 vCPUs (AMD EPYC, Intel Xeon).", "r²SCAN relaxation, 128 runs (165 atoms): 116 to 967 s each on 16 vCPUs (AMD EPYC, Intel Xeon).", "HSE06 single point, 4 runs (165 atoms): 430 to 681 s each on 16 vCPUs (AMD EPYC)."]}